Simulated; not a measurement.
{"formula": "AgAsSe2", "space_group": "R-3m", "property": "relaxed structure and ground state", "method": {"name": "r²SCANh", "program": "dft", "in_general": "The crystal is relaxed with density functional theory in a plane-wave PAW code, using r²SCANh, a hybrid of r²SCAN with a tenth of exact exchange, with spin. DFT starts from a learned potential's guess (PET-MAD or PET-OMat) where that lies near the starting structure, and from the starting structure too where the guess goes far. A few collinear magnetic orders are tried wherever a moment survives, and the relaxation keeps the starting symmetry unless such an order lowers it. All this is at 0 K, for perfectly ordered crystals, without zero-point energy, spin–orbit coupling, a Hubbard U or long-range dispersion forces. Here r²SCAN relaxes each crystal first and searches its magnetic orders. r²SCANh then relaxes it again on a coarser k-mesh, and its energy is corrected to the usual mesh by the change that r²SCAN shows between the two. That leaves an error of about 2 meV per atom in an insulator, and up to 20 in a metal. Where both functionals give a crystal no moments and a gap of over 0.15 eV, and r²SCAN shows that the coarser mesh displaces its structure, that is corrected in the same way."}, "structure": {"cell": {"a": 3.888, "c": 19.639}, "sites": [["Ag", "3a", 0, 0, 0], ["As", "3b", 0, 0, 0.5], ["Se", "6c", 0, 0, 0.2445]], "relaxed_in": "r²SCANh", "starting_structure": "a measured one from the Crystallography Open Database", "before_relaxation": {"space_group": "R-3m", "cell": {"a": 3.915, "c": 20.376}, "sites": [["Ag", "3a", 0, 0, 0], ["As", "3b", 0, 0, 0.5], ["Se", "6c", 0, 0, 0.24]]}}, "values": {"volume_Å3_per_atom": 21.42, "density_g_per_cm3": 6.6, "formation_energy_eV_per_atom": -0.076, "band_gap_eV": 0.46, "least_direct_gap_eV": 1.28, "magnetic_order": "none"}, "measured": ["Measured at an unlisted temperature: a = 3.915 Å and c = 20.376 Å (Izvestiya Vysshikh Uchebnykh Zavedenii, Khimiya i Khimicheskaya Tekhnologiya 28, 7, 1985; COD 1509200). The relaxed volume is 4.9% smaller. In the measured cell, the relaxed fractional coordinates put every atom within 0.10 Å of its measured place."], "notes_on_the_results": {"notes": ["Relaxed AgAsSe₂: space group R-3m, 4 atoms in the primitive cell, 21.42 Å³ per atom, 6.60 g/cm³", "Neighbours: Ag has 6 Se at 2.84 Å [AgSe₆ octahedron, angles 86 to 94°]. As has 6 Se at 2.72 Å [AsSe₆ octahedron]. Se has 3 As at 2.72 Å and 3 Ag at 2.84 Å. The shortest Ag–Ag distance is 3.89 Å.", "Formation energy: −0.076 eV per atom, from fcc Ag (space group Fm-3m), grey As (space group R-3m) and trigonal Se (space group P3_121).", "Magnetism: no moments. No lower state with moments came from a search in r²SCAN, or from a start with high spins in r²SCANh.", "r²SCAN had relaxed the crystal to 21.45 Å³ per atom.", "Band gap (r²SCANh): 0.46 eV, indirect, from a point near k = (0.21, 0.21, 0) to the zone-boundary point k = (0, 0, 1.5). The least direct gap is 1.28 eV, at a point near k = (0, 0.19, 0.18). On this structure r²SCAN's gap is 0.11 eV, and its least direct gap is 0.91 eV. Here k is in the reciprocal axes of the conventional cell."]}, "run_times": {"this_calculation": ["r²SCAN single point, 7 runs (4 atoms): from 2 s (108 k-points) to 8 s (512 k-points) on 4 vCPUs, summing to 36 s.", "r²SCAN relaxation (4 atoms, 256 k-points, 5 steps): 17 s on 4 vCPUs (Intel Xeon).", "r²SCANh single point, 6 runs (4 atoms): from 9 s (196 k-points) to 24 s (108 k-points, spin-polarised) on 16 vCPUs (AMD EPYC), summing to 93 s.", "PBEsol+U single point (4 atoms, 32 k-points, spin-polarised): 3 s on 4 vCPUs (AMD EPYC).", "r²SCANh relaxation (4 atoms, 108 k-points, 4 steps): 44 s on 16 vCPUs (AMD EPYC).", "r²SCAN single point with band energies, 4 runs (4 atoms, 256 k-points): from 4 s (bands at 11 k-points) to 9 s (bands at 155 k-points) on 4 vCPUs (Intel Xeon), summing to 25 s.", "r²SCANh single point with band energies (4 atoms, 196 k-points, bands at 7 k-points): 31 s on 16 vCPUs (AMD EPYC).", "Together these used 50 vCPU-minutes."]}}